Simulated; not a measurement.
{"formula": "HgCd2Te2Se", "space_group": "Cmc2_1", "property": "large polarons", "method": {"name": "r²SCAN+rVV10, by Fröhlich's model and Feynman's solution of it, from the band masses, the Born charges and the vibrations at Γ, with the response to a field in r²SCAN", "program": "dft", "known_error": "In our tests on six simple semiconductors and halides, the electrons' coupling lay within 20% of the value that follows from measurements in five (listed by Devreese, arXiv:cond-mat/0004497) and was half of it in CuCl (whose measured phonon we took from memory), and holes, edges of d or f bands and compounds of Pb, Bi or Po weren't tested."}, "notes": ["Spin–orbit coupling is left out. Where an edge is made of the levels of Hg or Te or Se, other than s levels, it can change that carrier's mass severalfold, and the other values change with the mass.", "Masses are in electron masses, at the polar phonons' energy from each band edge, and α is the Fröhlich coupling. The model leaves out short-range forces, which can trap a carrier whatever its α.", "The remaining notes are on the crystal's structure and ground state.", "Without spin–orbit coupling, a narrow gap in r²SCAN+rVV10 of a compound of Sb, Te, Hg or Tl can be too wide as well as too narrow.", "With spin–orbit coupling a gap in r²SCAN+rVV10 is usually too narrow, so it needn't be nearer the real one than the gap without."], "caution": "Some of these results are doubtful; see the notes after them.", "structure": {"cell": {"a": 13.528, "b": 7.801, "c": 7.404}, "sites": [["Hg", "4a", 0, 0.1631, 0], ["Cd", "8b", 0.158, 0.3232, 0.4751], ["Te", "8b", 0.1656, 0.3336, 0.8561], ["Se", "4a", 0, 0.1575, 0.361]], "relaxed_in": "r²SCAN+rVV10", "starting_structure": "a calculated one from the Alexandria database"}, "values": {"electron_frohlich_coupling": null, "electron_polaron_binding_meV": null, "electron_polaron_mass_m_e": null, "hole_frohlich_coupling": null, "hole_polaron_binding_meV": null, "hole_polaron_mass_m_e": null, "mean_longitudinal_polar_phonon_meV": null}, "ground_state": {"method": "r²SCAN+rVV10", "program": "dft", "energy_above_hull_meV_per_atom": 35, "magnetic_order": "none"}, "notes_on_the_results": {"notes": ["A polar vibration is so soft that the coupling depends on small errors in the forces. The lowest polar one lies at 20 cm⁻¹, and its kinetic energy is 58% Hg, 16% Cd and 16% Te. Adding (2.5 meV)² to the square of each vibration's energy changes the coupling by more than our limit of 8%.", "ε∞ is 8.49 and ε₀ is 13.2, and 1/ε∞ − 1/ε₀, as a mean over directions, is 0.0420. The longitudinal polar modes that screen most lie between 5 and 24 meV. One mean stands for them only roughly. Of all this, only ε∞ counts as a value.", "Electrons, at Γ: the conductivity mass is 0.056, and α uses ⟨√m⟩² = 0.057. Summed over the polar modes, α is 0.30, and with a mean phonon of 17 meV the length √(ħ/2mω) is 63.8 Å. The polaron is bound by 4.9 meV, and its mass is 0.059. None of these numbers for the electrons counts as a value, since they rest on that soft vibration.", "Holes, at Γ: the conductivity mass is 0.30, and α uses ⟨√m⟩² = 0.43. Summed over the polar modes, α is 0.83, and with a mean phonon of 16 meV the length √(ħ/2mω) is 23.3 Å. The polaron is bound by 13.8 meV, and its mass is 0.40. With the band's anisotropy, the coupling is taken to add to the polaron's mass as α = 1.60 would in a round band. By direction and band, the masses run from about 0.063 to 1.3 or more, so one mass stands for them only roughly. None of these numbers for the holes counts as a value, since they rest on that soft vibration.", "The lowest vibration at Γ, at 20 cm⁻¹, is too near zero to tell whether the crystal would distort.", "With so narrow a calculated gap, ε∞ and a light band's mass can be far off, and the polarons' values with them."]}, "run_times": {"this_property": ["r²SCAN+rVV10 finite-difference Γ-point phonons with their ground state (12 atoms, 5×5×5 k-mesh): 5.2 min on 16 vCPUs (AMD EPYC).", "r²SCAN DFPT permittivity and Born charges with their ground state (12 atoms, 5×5×5 k-mesh, further k-points of its own for the field's response): 9.0 min on 4 vCPUs (Intel Xeon Platinum 8488C).", "r²SCAN+rVV10 single point with band energies (12 atoms, 72 k-points, bands at 56 k-points): 25 s on 16 vCPUs (AMD EPYC).", "Together these used 2.1 vCPU-hours."]}}